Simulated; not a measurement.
{"formula": "Ba3Fe3NbSi2O14", "space_group": "P321", "property": "shifts of the vibrations at Γ with pressure", "method": {"name": "harmonic modes at Γ, from force constants by displacements in r²SCAN+U, in cells with 2% less and more volume, with the shape and atoms relaxed, in the same magnetic order", "program": "The DFT code, with our own scripts for the modes and their slopes", "known_error": "We haven't tested a magnet's slopes against measurement, but in 14 insulators without moments, half of 62 measured slopes, all under 10 cm⁻¹ per GPa, were met within 0.4."}, "notes": ["A Grüneisen parameter is −d ln ν/d ln V, and a slope is that times the frequency over the bulk modulus, both at zero pressure and 0 K.", "In our tests, two codes' Grüneisen parameters differed by up to 0.15 for lines above 170 cm⁻¹, and mostly by up to 0.4 for those from 90 to 150, and none under 90 was compared. For a line near 90 cm⁻¹ that pressure softens fast, they were −5.9 and −4.4.", "Polar modes are taken at their transverse frequencies.", "The magnetic order lowers the symmetry, and so splits some lines. Their means are given.", "The remaining notes are on the crystal's structure and ground state.", "In our tests on oxides, the gap in r²SCAN with a U missed measured ones by 0.5 eV on average, and was about as often too wide as too narrow.", "r²SCAN+U can choose the wrong magnetic order, or give one to a crystal that really has none."], "caution": "The crystal's structure or ground state is in some doubt; see the notes after the results.", "values": {"highest_mode_slope_cm-1_per_GPa": 4.8, "highest_mode_gruneisen_parameter": 0.44, "least_gruneisen_parameter_of_modes_from_50_cm-1": -5.8, "modes": [{"frequency_cm-1": 70, "symmetry": "A2", "allowed_in": "infrared", "gruneisen_parameter": -5.8, "slope_cm-1_per_GPa": -4.6, "kinetic_energy_and_motion": "O 61%, Ba 20%, Nb 17%"}, {"frequency_cm-1": 81, "symmetry": "A2", "allowed_in": "infrared", "gruneisen_parameter": 3.1, "slope_cm-1_per_GPa": 2.8, "kinetic_energy_and_motion": "O 72%"}, {"frequency_cm-1": 82, "symmetry": "E", "allowed_in": "Raman and infrared", "gruneisen_parameter": 0.0, "slope_cm-1_per_GPa": 0.0, "kinetic_energy_and_motion": "Ba 62%, O 21%"}, {"frequency_cm-1": 92, "symmetry": "E", "allowed_in": "Raman and infrared", "gruneisen_parameter": 2.1, "slope_cm-1_per_GPa": 2.2, "kinetic_energy_and_motion": "Ba 95%"}, {"frequency_cm-1": 96, "symmetry": "A1", "allowed_in": "Raman", "gruneisen_parameter": 1.4, "slope_cm-1_per_GPa": 1.5, "kinetic_energy_and_motion": "Ba 92%"}, {"frequency_cm-1": 97, "symmetry": "E", "allowed_in": "Raman and infrared", "gruneisen_parameter": -1.2, "slope_cm-1_per_GPa": -1.2, "kinetic_energy_and_motion": "O 36%, Ba 31%, Fe 27%"}, {"frequency_cm-1": 122, "symmetry": "A2", "allowed_in": "infrared", "gruneisen_parameter": 1.7, "slope_cm-1_per_GPa": 2.3, "kinetic_energy_and_motion": "Ba 79%"}, {"frequency_cm-1": 124, "symmetry": "E", "allowed_in": "Raman and infrared", "gruneisen_parameter": 1.4, "slope_cm-1_per_GPa": 1.9, "kinetic_energy_and_motion": "Ba 36%, Fe 28%, O 28%"}, {"frequency_cm-1": 138, "symmetry": "A2", "allowed_in": "infrared", "gruneisen_parameter": -0.2, "slope_cm-1_per_GPa": -0.4, "kinetic_energy_and_motion": "O 38%, Ba 27%, Fe 21%"}, {"frequency_cm-1": 141, "symmetry": "E", "allowed_in": "Raman and infrared", "gruneisen_parameter": -0.9, "slope_cm-1_per_GPa": -1.4, "kinetic_energy_and_motion": "O 41%, Nb 29%, Ba 17%"}, {"frequency_cm-1": 176, "symmetry": "E", "allowed_in": "Raman and infrared", "gruneisen_parameter": 1.73, "slope_cm-1_per_GPa": 3.4, "kinetic_energy_and_motion": "O 57%, Fe 24%"}, {"frequency_cm-1": 179, "symmetry": "A1", "allowed_in": "Raman", "gruneisen_parameter": 0.49, "slope_cm-1_per_GPa": 1.0, "kinetic_energy_and_motion": "O 51%, Fe 30%"}, {"frequency_cm-1": 185, "symmetry": "E", "allowed_in": "Raman and infrared", "gruneisen_parameter": 1.98, "slope_cm-1_per_GPa": 4.1, "kinetic_energy_and_motion": "O 71%"}, {"frequency_cm-1": 190, "symmetry": "A1", "allowed_in": "Raman", "gruneisen_parameter": 1.41, "slope_cm-1_per_GPa": 3.0, "kinetic_energy_and_motion": "O 76%"}, {"frequency_cm-1": 215, "symmetry": "A1", "allowed_in": "Raman", "gruneisen_parameter": -0.01, "slope_cm-1_per_GPa": 0.0, "kinetic_energy_and_motion": "O 89%"}, {"frequency_cm-1": 218, "symmetry": "A2", "allowed_in": "infrared", "gruneisen_parameter": 1.98, "slope_cm-1_per_GPa": 4.8, "kinetic_energy_and_motion": "O 67%"}, {"frequency_cm-1": 222, "symmetry": "E", "allowed_in": "Raman and infrared", "gruneisen_parameter": 0.7, "slope_cm-1_per_GPa": 1.7, "kinetic_energy_and_motion": "O 62%, Fe 34%"}, {"frequency_cm-1": 245, "symmetry": "E", "allowed_in": "Raman and infrared", "gruneisen_parameter": -0.22, "slope_cm-1_per_GPa": -0.6, "kinetic_energy_and_motion": "O 49%, Fe 42%"}, {"frequency_cm-1": 249, "symmetry": "A2", "allowed_in": "infrared", "gruneisen_parameter": 0.3, "slope_cm-1_per_GPa": 0.8, "kinetic_energy_and_motion": "Fe 61%, O 21%"}, {"frequency_cm-1": 284, "symmetry": "E", "allowed_in": "Raman and infrared", "gruneisen_parameter": 0.56, "slope_cm-1_per_GPa": 1.8, "kinetic_energy_and_motion": "O 89%"}, {"frequency_cm-1": 288, "symmetry": "A2", "allowed_in": "infrared", "gruneisen_parameter": 0.69, "slope_cm-1_per_GPa": 2.2, "kinetic_energy_and_motion": "Nb 35%, Fe 30%, O 30%"}, {"frequency_cm-1": 299, "symmetry": "E", "allowed_in": "Raman and infrared", "gruneisen_parameter": -0.11, "slope_cm-1_per_GPa": -0.4, "kinetic_energy_and_motion": "O 67%, Nb 19%"}, {"frequency_cm-1": 316, "symmetry": "E", "allowed_in": "Raman and infrared", "gruneisen_parameter": 0.78, "slope_cm-1_per_GPa": 2.7, "kinetic_energy_and_motion": "O 81%"}, {"frequency_cm-1": 325, "symmetry": "A1", "allowed_in": "Raman", "gruneisen_parameter": -0.02, "slope_cm-1_per_GPa": -0.1, "kinetic_energy_and_motion": "O 53%, Fe 43%"}, {"frequency_cm-1": 403, "symmetry": "E", "allowed_in": "Raman and infrared", "gruneisen_parameter": 1.07, "slope_cm-1_per_GPa": 4.8, "kinetic_energy_and_motion": "O 94%"}, {"frequency_cm-1": 416, "symmetry": "E", "allowed_in": "Raman and infrared", "gruneisen_parameter": 0.99, "slope_cm-1_per_GPa": 4.6, "kinetic_energy_and_motion": "O 90%; bends SiO₄ groups"}, {"frequency_cm-1": 445, "symmetry": "E", "allowed_in": "Raman and infrared", "gruneisen_parameter": 1.04, "slope_cm-1_per_GPa": 5.1, "kinetic_energy_and_motion": "O 88%"}, {"frequency_cm-1": 472, "symmetry": "A2", "allowed_in": "infrared", "gruneisen_parameter": 1.26, "slope_cm-1_per_GPa": 6.6, "kinetic_energy_and_motion": "O 85%; stretches Nb–O"}, {"frequency_cm-1": 473, "symmetry": "E", "allowed_in": "Raman and infrared", "gruneisen_parameter": 1.21, "slope_cm-1_per_GPa": 6.3, "kinetic_energy_and_motion": "O 77%"}, {"frequency_cm-1": 499, "symmetry": "A1", "allowed_in": "Raman", "gruneisen_parameter": 1.59, "slope_cm-1_per_GPa": 8.8, "kinetic_energy_and_motion": "O 97%"}, {"frequency_cm-1": 521, "symmetry": "E", "allowed_in": "Raman and infrared", "gruneisen_parameter": 0.46, "slope_cm-1_per_GPa": 2.7, "kinetic_energy_and_motion": "O 53%, Si 36%; bends SiO₄ groups"}, {"frequency_cm-1": 533, "symmetry": "A2", "allowed_in": "infrared", "gruneisen_parameter": 1.28, "slope_cm-1_per_GPa": 7.6, "kinetic_energy_and_motion": "O 68%, Fe 31%; stretches Fe–O"}, {"frequency_cm-1": 561, "symmetry": "E", "allowed_in": "Raman and infrared", "gruneisen_parameter": 0.62, "slope_cm-1_per_GPa": 3.9, "kinetic_energy_and_motion": "O 65%, Si 22%; bends SiO₄ groups"}, {"frequency_cm-1": 565, "symmetry": "A2", "allowed_in": "infrared", "gruneisen_parameter": 0.51, "slope_cm-1_per_GPa": 3.2, "kinetic_energy_and_motion": "O 75%, Si 18%; bends SiO₄ groups"}, {"frequency_cm-1": 569, "symmetry": "A1", "allowed_in": "Raman", "gruneisen_parameter": 0.54, "slope_cm-1_per_GPa": 3.4, "kinetic_energy_and_motion": "O 77%, Si 20%; bends SiO₄ groups"}, {"frequency_cm-1": 615, "symmetry": "E", "allowed_in": "Raman and infrared", "gruneisen_parameter": 1.05, "slope_cm-1_per_GPa": 7.2, "kinetic_energy_and_motion": "O 81%, Fe 17%; stretches Fe–O"}, {"frequency_cm-1": 626, "symmetry": "E", "allowed_in": "Raman and infrared", "gruneisen_parameter": 0.67, "slope_cm-1_per_GPa": 4.7, "kinetic_energy_and_motion": "O 93%; stretches Fe–O and Nb–O"}, {"frequency_cm-1": 780, "symmetry": "A1", "allowed_in": "Raman", "gruneisen_parameter": 0.36, "slope_cm-1_per_GPa": 3.1, "kinetic_energy_and_motion": "O 98%; stretches Nb–O and Fe–O"}, {"frequency_cm-1": 843, "symmetry": "E", "allowed_in": "Raman and infrared", "gruneisen_parameter": 0.59, "slope_cm-1_per_GPa": 5.5, "kinetic_energy_and_motion": "O 63%, Si 37%; stretches Si–O antisymmetrically"}, {"frequency_cm-1": 876, "symmetry": "A2", "allowed_in": "infrared", "gruneisen_parameter": 0.47, "slope_cm-1_per_GPa": 4.6, "kinetic_energy_and_motion": "O 98%; stretches Si–O symmetrically"}, {"frequency_cm-1": 882, "symmetry": "A1", "allowed_in": "Raman", "gruneisen_parameter": 0.45, "slope_cm-1_per_GPa": 4.4, "kinetic_energy_and_motion": "O 98%; stretches Si–O symmetrically"}, {"frequency_cm-1": 905, "symmetry": "E", "allowed_in": "Raman and infrared", "gruneisen_parameter": 0.45, "slope_cm-1_per_GPa": 4.5, "kinetic_energy_and_motion": "O 66%, Si 33%; stretches Si–O antisymmetrically"}, {"frequency_cm-1": 975, "symmetry": "A2", "allowed_in": "infrared", "gruneisen_parameter": 0.42, "slope_cm-1_per_GPa": 4.5, "kinetic_energy_and_motion": "O 55%, Si 45%; stretches Si–O antisymmetrically"}, {"frequency_cm-1": 987, "symmetry": "A1", "allowed_in": "Raman", "gruneisen_parameter": 0.44, "slope_cm-1_per_GPa": 4.8, "kinetic_energy_and_motion": "O 56%, Si 44%; stretches Si–O antisymmetrically"}], "bulk_modulus_GPa": 90, "percent_change_of_axes_for_1_percent_of_volume": {"a": 0.39, "c": 0.22}}, "structure": {"cell": {"a": 8.577, "c": 5.249}, "sites": [["Ba", "3e", 0.4317, 0, 0], ["Fe", "3f", 0.7478, 0, 0.5], ["Nb", "1a", 0, 0, 0], ["Si", "2d", "1/3", "2/3", 0.5234], ["O", "2d", "1/3", "2/3", 0.2191], ["O", "6g", 0.1006, 0.2158, 0.224], ["O", "6g", 0.1769, 0.7016, 0.6476]], "relaxed_in": "r²SCAN+U (U = 2.5 eV on Fe)", "starting_structure": "a calculated one from the Materials Project"}, "ground_state": {"method": "r²SCAN+U", "program": "dft", "energy_above_hull_meV_per_atom": 3, "magnetic_order": "ferrimagnetic", "kind_of_order_is_decided_in_this_method": false}, "notes_on_the_results": {"notes": ["A separate calculation of its harmonic spectrum, by frozen waves, found no imaginary mode at its own wavevectors.", "The remaining notes are on the crystal's structure and ground state.", "The magnetic order is undecided, since most of the net moment is that of Fe spins, alone or in chains or layers, on which the other spins' couplings largely cancel, and no order was obtained that differs only in that these alternate.", "A non-collinear magnetic order, of which none was calculated, is likely to be lower."]}, "run_times": {"this_property": ["r²SCAN+U relaxation in a fixed cell, 7 runs (23 atoms, 144 k-points, spin-polarised): from 78 s (3 steps) to 2.2 min (7 steps) on 16 vCPUs (AMD EPYC), summing to 12 min.", "r²SCAN+U finite-difference Γ-point phonons with their ground state, 3 runs (23 atoms, 32 k-points, spin-polarised): 9.5 to 10 min each on 16 vCPUs (AMD EPYC), summing to 30 min.", "Together these used 11 vCPU-hours."]}}